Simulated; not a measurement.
{"formula": "PaOBrCl", "space_group": "R3m", "property": "relaxed structure and formation energy", "method": {"name": "r²SCAN+rVV10", "program": "dft", "known_error": "On compounds of Pa to Cm in our tests, with or without rVV10, it missed over 50 measured formation enthalpies by 0.07 to 0.08 eV per atom and 147 volumes by 2.2% on average. Its competing phases and elements may have used any of our builds. Put on one zero, their energies agreed within 0.13 meV per atom in nine of ten, but about one magnetic run in fifty ended in another state."}, "notes": ["A learned potential took the relaxation's first steps, and DFT finished it. No distortion of lower symmetry was looked for, except any that an order of spins or orbitals brings, so the crystal may be unstable against one.", "The values with spin–orbit coupling rest on a further run, with no atom moved and the spins started along c. All the others leave it out. With Pa to Cm we haven't tested the coupling's effect on the formation energy against measurement, and it can differ much between functionals and between programs.", "The hull is built from a list of measured and predicted phases of these elements, in the same method. Most of those were relaxed by a learned potential and then loosely by DFT, which in a few left the potential's cell as it was.", "In our tests the cohesive energies of Th to Cm missed by up to 1 eV per atom.", "Our list of phases has no other structure of this formula, so none was compared.", "Few compounds of Pa have been made, so a missing competing phase is likelier than usual.", "A partly filled 5f shell has several states in r²SCAN, and a calculation can end in one that is up to 0.1 eV per atom above the lowest, with another gap and another ranking of the magnetic orders.", "The moments on protactinium are the spins alone, without the orbital moment, which opposes the spin and is usually as large or larger. The real moments on protactinium, and their order, may be quite different, or they may vanish.", "Protactinium has no stable isotope, so this crystal is radioactive.", "r²SCAN+rVV10 can give a metal moments that are too large, or that the real one lacks, and can choose the wrong order."], "caution": "Some of these results are doubtful; see the notes after them.", "values": {"formation_energy_eV_per_atom": -2.714, "energy_above_hull_meV_per_atom": 14, "cohesive_energy_eV_per_atom": 5.84, "band_gap_eV": 0.0, "states_at_fermi_level_per_eV_per_atom": 0.07, "unenhanced_sommerfeld_coefficient_mJ_per_K2_per_mol_of_atoms": 0.15, "density_g_per_cm3": 6.66, "volume_Å3_per_atom": 22.57, "magnetic_order": "ferromagnetic", "kind_of_order_is_decided_in_this_method": false, "net_moment_μB_per_formula_unit": 1.0, "formation_energy_with_spin_orbit_eV_per_atom": -2.722, "band_gap_with_spin_orbit_eV": 0.0, "states_at_fermi_level_with_spin_orbit_per_eV_per_atom": 0.15, "dimensions_of_bonding": 2, "is_polar": true, "nearest_neighbours_Å": {"Pa–O": 2.21, "O–Cl": 2.96, "Pa–Br": 3.08}, "neighbours": {"Pa": "3 O at 2.21 Å, 3 Cl at 2.96 Å and 3 Br at 3.08 Å", "O": "3 Pa at 2.21 Å", "Br": "3 Pa at 3.08 Å", "Cl": "3 O at 2.96 Å and 3 Pa at 2.96 Å"}, "shortest_distances_of_other_pairs_Å": {"Pa–Pa": 3.82}, "lowest_mixture_of_other_formulas": [{"formula": "PaOBr2", "space_group": "R3m", "share_of_atoms": 0.5, "formation_energy_eV_per_atom": -2.555, "structure_is_from": "Alexandria"}, {"formula": "PaOCl2", "space_group": "Pbam", "share_of_atoms": 0.5, "formation_energy_eV_per_atom": -2.901, "structure_is_from": "the Materials Project"}], "energy_above_that_mixture_meV_per_atom": 14}, "structure": {"cell": {"a": 3.822, "c": 21.414}, "sites": [["Pa", "3a", 0, 0, 0], ["O", "3a", 0, 0, 0.3335], ["Br", "3a", 0, 0, 0.5664], ["Cl", "3a", 0, 0, 0.7586]], "relaxed_in": "r²SCAN+rVV10", "before_relaxation": {"source": "a calculated one from the Alexandria database", "space_group": "R3m", "cell": {"a": 3.854, "c": 23.548}, "sites": [["Pa", "3a", 0, 0, 0], ["O", "3a", 0, 0, 0.3334], ["Br", "3a", 0, 0, 0.5752], ["Cl", "3a", 0, 0, 0.7502]]}}, "notes_on_the_results": {"notes": ["The states at the Fermi level are averaged over about 0.1 eV. Its bands overlap so little that this average may be what gives it most of them, so they and the Sommerfeld coefficient are only rough.", "Through its 3 O, 3 Br and 3 Cl, Pa shares faces with 6 Pa.", "The strongest bonds, judged by their lengths, form layers, and the shortest contact between those is Br–Cl at 3.74 Å.", "The formation energy is relative to tetragonal Pa, O₂ molecules, solid Br₂ and Cl₂ molecules.", "The magnetic order is undecided, since the lowest states are too close to rank with confidence.", "Any gap is under 0.05 eV, as the valence and conduction bands touch or nearly do. r²SCAN puts the filled 5f levels of protactinium too high and the empty ones too low, which can close a gap, and then makes its magnetic order unreliable. Such salts are usually insulators, so the real crystal may well have a gap.", "With spin–orbit coupling it has no gap, as the valence and conduction bands, of both spins together, overlap by at least 0.10 eV."]}, "run_times": {"relaxation_and_ground_state": ["The learned potential PET-MAD, first guess at the structure, which DFT may not use (4 atoms): 15 s on 4 vCPUs (AMD EPYC).", "r²SCAN+rVV10 single point, 11 runs: from 11 s (4 atoms, 242 k-points, light settings) to 22 s (8 atoms, 128 k-points, spin-polarised, light settings) on 4 vCPUs (Intel Xeon), summing to 3.0 min.", "r²SCAN+rVV10 single point, 4 runs (spin-polarised, light settings): from 7 s to 14 s (both of those: 16 atoms, 64 k-points) on 16 vCPUs (AMD EPYC), summing to 36 s.", "r²SCAN+rVV10 relaxation, 3 runs (spin-polarised): from 6 s (4 atoms, 400 k-points, 2 steps) to 13 s (4 atoms, 400 k-points, 7 steps) on 16 vCPUs (AMD EPYC), summing to 27 s.", "r²SCAN+rVV10 single point with band energies, 4 runs (4 atoms, 400 k-points, spin-polarised): from 13 s (bands at 26 k-points) to 47 s (bands at 155 k-points) on 4 vCPUs (Intel Xeon), summing to 99 s.", "r²SCAN+rVV10 single point with band energies (4 atoms, 400 k-points, bands at 970 k-points, spin-polarised): 14 s on 16 vCPUs (AMD EPYC).", "r²SCAN+rVV10 single point with density of states (4 atoms, 1,728 k-points, spin-polarised): 23 s on 16 vCPUs (AMD EPYC).", "r²SCAN+rVV10+SOC single point with density of states (4 atoms, 1,728 k-points): 21 s on 16 vCPUs (AMD EPYC).", "r²SCAN+rVV10+SOC single point with band energies (4 atoms, 1,728 k-points, bands at 15 k-points): 19 s on 16 vCPUs (AMD EPYC).", "Together these used 57 vCPU-minutes."]}}